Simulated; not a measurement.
{"formula": "CdCl2", "space_group": "R-3m", "property": "relaxed structure and ground state", "method": {"name": "PBE", "program": "VASP 6.6.1", "in_general": "The crystal is relaxed with density functional theory in VASP, a plane-wave PAW code, using PBE, a GGA functional, with spin. DFT starts from a learned potential's guess (PET-MAD or PET-OMat) where that lies near the starting structure, and from the starting structure too where the guess goes far. A few collinear magnetic orders are tried wherever a moment survives, and the relaxation keeps the starting symmetry unless such an order lowers it. All this is at 0 K, for perfectly ordered crystals, without zero-point energy, spin–orbit coupling, a Hubbard U or long-range dispersion forces. VASP gives the energies, forces and stresses, and our own optimiser moves the atoms and the cell, with the stress corrected for the finite cutoff."}, "values": {"volume_Å3_per_atom": 29.61, "density_g_per_cm3": 3.43, "formation_energy_eV_per_atom": -1.136, "band_gap_eV": 3.65, "least_direct_gap_eV": 3.67, "magnetic_order": "none"}, "structure": {"cell": {"a": 3.906, "c": 20.175}, "sites": [["Cd", "3a", 0, 0, 0], ["Cl", "6c", 0, 0, 0.2622]], "relaxed_in": "PBE", "starting_structure": "a measured one from the Crystallography Open Database", "before_relaxation": {"space_group": "R-3m", "cell": {"a": 3.853, "c": 17.458}, "sites": [["Cd", "3a", 0, 0, 0], ["Cl", "6c", 0, 0, 0.25]]}}, "measured": ["Measured at an unlisted temperature: a = 3.853 Å and c = 17.458 Å (Zeitschrift für Kristallographie 74, 546, 1930; COD 1011332). Cells that old were often given in kX units, and so may be 0.2% too short. The relaxed volume is 18.8% larger. In the measured cell, the relaxed fractional coordinates put every atom within 0.22 Å of its measured place."], "notes_on_the_results": {"notes": ["Relaxed CdCl₂: space group R-3m, 3 atoms in the primitive cell, 29.61 Å³ per atom, 3.43 g/cm³", "Neighbours: Cd has 6 Cl at 2.67 Å [CdCl₆ octahedron, angles 86 to 94°]. Cl has 3 Cd at 2.67 Å. The shortest Cd–Cd distance is 3.91 Å.", "The strongest bonds, judged by their lengths, form layers, and the shortest contact between those is Cl–Cl at 4.47 Å.", "Formation energy: −1.136 eV per atom, from hcp Cd (space group P6_3/mmc) and Cl₂ molecules.", "Magnetism: no moments survive from a start with parallel spins.", "Band gap (PBE): 3.65 eV, indirect, from the zone-boundary point k = (0, 0, 1.5) to Γ. The least direct gap is 3.67 eV, at Γ. Here k is in the reciprocal axes of the conventional cell."]}, "run_times": {"this_calculation": ["VASP, PBE single point (3 atoms, 64 k-points, spin-polarised, light settings): 17 s on 16 vCPUs (AMD EPYC).", "The learned potential PET-OMat, finite-difference Hessian to precondition DFT's relaxation, 3 runs (3 atoms): 7 to 8 s each on 4 vCPUs (AMD EPYC), summing to 23 s.", "VASP, PBE relaxation, 3 runs (3 atoms): from 16 s (64 k-points, 3 steps) to 45 s (256 k-points, 5 steps) on 16 vCPUs, summing to 89 s.", "VASP, PBE single point with band energies (3 atoms, 108 k-points, bands at 116 k-points): 20 s on 16 vCPUs (AMD EPYC).", "Together these used 35 vCPU-minutes."]}}